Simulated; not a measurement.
{"property": "adsorption energy", "adsorbate": "HCl", "adsorbate_name": "hydrogen chloride", "adsorbate_formula": "HCl", "surface": "bare Ir(111)", "series": ["Adsorption of the hydrides of Si, P, S and Cl on bare Ir(111), changing the element", "Adsorption of the hydrogen halides on bare Ir(111), changing the halogen", "Adsorption of chlorinating gases on bare Ir(111), changing the gas", "Adsorption of HCl on the close-packed faces of bare metals, changing the metal"], "definition": "The energy of the slab with one adsorbate, less those of the relaxed clean slab and the free adsorbate, so that a negative one means binding. It has no zero-point, thermal or spin–orbit term.", "method": "Plane-wave PAW DFT, with a dipole correction and Gaussian smearing of 0.2 eV, extrapolated to none. r²SCAN+rVV10 relaxed the slabs at a cutoff of 570 eV with a shifted 2×2 mesh, and their energies are single points with a shifted 3×3 mesh. rev-vdW-DF2, vdW-DF2 and RPBE each relaxed the lowest structure and its references again, with no search of its own (so a looser form may be lower in it) and with the slab scaled to its own lattice, at 510 eV (570 for vdW-DF2). The free adsorbate is in a box, at Γ with 0.01 eV of smearing. The DFT code's cutoffs are the middle of a smooth edge, and its single points have its search for lower electronic states. The slab's runs have no spin.", "slab": "The slab was cut from the bulk crystal, with 4 atomic layers. The lowest 2 are held at the bulk's places. Its cell has 64 Ir, and one adsorbate on one side, which is 0.98 per nm².", "search": "The learned potential PET-MAD with D3 and another learned potential proposed poses from 208 starts and 24 further moves. DFT took a few steps in 12 trials, and went on to relax 5. The search was for the whole molecule, and didn't look for its reactions, whose products may lie much lower. Starts were put in contact, so a barrier may lie between the gas and a structure here.", "known_errors": "Against 16 measured energies of NH₃ and small organic molecules on Cu, Ag, Au and Pt, r²SCAN+rVV10 failed our check. It missed them by 0.22 eV on average (31% of their mean), always binding too strongly, and changes between like cases by 0.22 eV (42%). The other methods' errors in the energies were 11% in rev-vdW-DF2, 34% in vdW-DF2 and 55% in RPBE (4 cases). None of those adsorbates had Cl. Against the RPA on its own structures, on Cu, Ru, Mo and TiN, r²SCAN+rVV10 bound molecules more strongly by 0.42 eV on average (44%, in 38 cases), and atoms and radicals by 0.45 eV (12%, in 17). rev-vdW-DF2 did so by 21% and 13%. In 70 random cases, two searches that were at least as thorough as this one differed by over 0.05 eV in five (by up to 1.2 eV, or about 50%), and in a sixth only one of them found a minimum with the molecule whole. So a lower structure is missed in a few per cent or more. In 25 cases, 1.3 to 2 times the area moved the energy by 0.02 eV on average (1%), and 0.19 at most. On ten metallic faces two more held layers moved CO's and O's energies by 0.06 eV on average (2%), and by 0.13 at most. ", "adsorption_energy_eV": {"r²SCAN+rVV10": -0.34, "rev-vdW-DF2": -0.24, "vdW-DF2": -0.17, "RPBE": -0.02}, "lower_product_from_another_start": {"about": "So in r²SCAN+rVV10 the whole adsorbate is at best metastable. The barrier to this wasn't calculated and may be high, and other products may lie lower.", "binding": "It is split into Cl (bonded to the surface's Ir) and H (bonded to the surface's Ir). Within the adsorbate 1 Cl–H bond opened."}, "in_r²SCAN+rVV10": {"geometry": {"about": "A bond here is a distance within 0.4 Å of the sum of two covalent radii, or 0.3 Å with H.", "binding": "Its Cl is bonded to 1 Ir of the surface.", "bonds_to_the_surface": {"adsorbate Cl to surface Ir": {"ang": [2.63], "bond_index_ICOBI": [0.18]}}, "height_of_its_lowest_Cl_over_the_outermost_Ir_ang": 2.68, "its_most_changed_bonds_free_and_adsorbed_ang": {"Cl–H": [[1.278, 1.292]]}, "largest_move_in_the_slab_but_for_H_ang": {"Ir": 0.05}, "shortest_distance_to_its_periodic_images_ang": 9.75}, "parts_of_the_energy_eV": {"straining_the_slab": 0.03, "straining_the_adsorbate": 0.0, "joining_the_two_in_those_shapes": -0.37}, "rVV10's_term_within_the_whole_eV": -0.2, "bader_charges_e": {"net_on_the_adsorbate's_atoms": 0.09, "at_its_closest_bonds_before_and_after": {"adsorbate Cl": [-0.29, -0.24], "surface Ir": [-0.07, 0.02]}}, "dipole_of_the_free_adsorbate_debye": 1.12, "work_function_clean_and_covered_eV": [5.63, 5.1], "d_band_centre_of_the_clean_site_from_the_fermi_level_eV": {"Ir": -2.32}, "vibrations": {"about": "Harmonic and unscaled. The slab is fixed but for atoms bonded to the adsorbate (unless 6.5 or more times as heavy as their partner), so some modes are partly the slab's. The zero-point change is with all of it fixed. The adsorbed list has only modes with over 12% of their kinetic energy on the adsorbate. Modes against the surface are rough, and those under 100 cm⁻¹ aren't listed.", "free_per_cm": [2974], "adsorbed_per_cm": [2805, 388], "change_of_zero_point_energy_on_adsorption_eV": 0.03}, "other_relaxed_structures": [{"binding": "No atom of it is within bonding distance of the surface, and it has no ordinary hydrogen bond.", "energy_from_the_same_zero_eV": -0.26}], "structure": {"about": "In Å, from the slab's nearest atom, with z along the outward normal.", "cell_ang": [[10.844, 0.0, 0.0], [-5.422, 9.391, 0.0], [0.0, 0.0, 24.0]], "adsorbate": ["Cl -0.04 0.02 2.63", "H -1.16 0.67 2.70"], "nearest_atoms_of_the_slab": ["Ir 0.00 0.00 0.00", "Ir -2.73 0.00 -0.05", "Ir -1.37 2.37 -0.05", "Ir 1.36 2.37 -0.06", "Ir -1.37 -2.36 -0.06", "Ir 2.73 0.00 -0.05", "Ir 1.36 -2.36 -0.05", "Ir -4.07 2.35 -0.05", "Ir -1.36 0.78 -2.21", "Ir -4.07 -2.35 -0.05"]}}, "as_the_other_functionals_relaxed_it": {"rev-vdW-DF2": {"lattice_longer_by_percent": 0.6, "bond_from_its_Cl_to_Ir_ang": 2.7}, "vdW-DF2": {"lattice_longer_by_percent": 4.0, "binding": "No atom of it is within bonding distance of the surface, and it has no ordinary hydrogen bond.", "distance_from_its_Cl_to_Ir_ang": 3.5}, "RPBE": {"lattice_longer_by_percent": 1.4, "binding": "No atom of it is within bonding distance of the surface, and it has no ordinary hydrogen bond.", "distance_from_its_H_to_Ir_ang": 3.67}}, "orbital_levels_from_the_vacuum_eV": {"about": "An empty level within 1.2 eV of the vacuum is left out.", "r²SCAN+rVV10": {"free_adsorbate": {"highest_filled": -8.34}}}, "runs_below": "They are those on the slab with its adsorbate, and any that ran out of memory. The references' had like inputs, and are left out with their warnings. The first steps were stopped after six on purpose, which the DFT code can call a failure.", "run_times": ["relaxations with a learned potential, and not DFT (66 atoms): 14 s on one shared H100.", "search for poses with the learned potential PET-MAD-S 1.6.0 and D3 (66 atoms): 399 s on 16 vCPUs (Intel Xeon).", "r²SCAN+rVV10 first steps from several poses in the DFT code, 4 runs (66 atoms): 310 to 705 s each on 8 vCPUs (AMD EPYC).", "r²SCAN+rVV10 relaxation, 4 runs (66 atoms): 67 to 299 s each on 8 vCPUs (AMD EPYC).", "r²SCAN+rVV10 forces at displaced structures, for vibrations, in the DFT code (66 atoms): 1,147 s on 8 vCPUs (AMD EPYC).", "r²SCAN+rVV10 single point, 5 runs (66 atoms): 381 to 648 s each on 8 vCPUs (AMD EPYC).", "rev-vdW-DF2 relaxation, 2 runs (66 atoms): 105 to 109 s each on 8 vCPUs (AMD EPYC).", "rev-vdW-DF2 single point, 2 runs (66 atoms): 128 to 133 s each on 8 vCPUs (AMD EPYC).", "vdW-DF2 relaxation, 2 runs (66 atoms): 154 to 246 s each on 8 vCPUs (AMD EPYC).", "vdW-DF2 single point, 2 runs (66 atoms): 107 to 127 s each on 8 vCPUs (AMD EPYC).", "RPBE relaxation, 2 runs (66 atoms): 92 to 398 s each on 8 vCPUs (AMD EPYC).", "RPBE single point, 2 runs (66 atoms): 102 to 144 s each on 8 vCPUs (AMD EPYC)."]}